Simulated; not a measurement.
{"formula": "LiCa2Pt4Ge3", "space_group": "P-4m2", "property": "Bader charges", "method": {"name": "r²SCAN, with Bader's analysis of the density", "program": "our DFT code", "known_error": "In our tests on over 100 crystals, our DFT code's and VASP's mean charges of an element differed by 0.01 e in the median, and by about 0.3 e at most, in perchlorates, where our DFT code's match a calculation with all the electrons."}, "notes": ["Sites are numbered by element in the order of the structure's list, and are given only where an element's atoms differ by 0.05 e or more.", "A Bader charge is not an oxidation state: in a salt it's usually smaller, and in an alloy it also counts how the atoms share the space.", "Our own script averages the atoms' charges, and gives any maximum of the density on a bond between two like atoms of a non-metal or metalloid to those atoms.", "Electrons between the atoms, as in an electride, count as an atom's unless the density has a maximum there.", "The values leave out spin–orbit coupling."], "values": {"mean_charges_e": {"Li": 0.85, "Ca": 1.45, "Pt": -1.12, "Ge": 0.24}, "charges_of_unlike_sites_e": {"Pt1": -0.79, "Pt2": -0.81, "Pt3": -1.44, "Ge1": 0.1, "Ge2": 0.32}, "mean_basin_volumes_Å3": {"Li": 3.2, "Ca": 13.4, "Pt": 25.5, "Ge": 16.9}}, "structure": {"cell": {"a": 4.152, "c": 10.604}, "sites": [["Li", "1a", 0, 0, 0], ["Ca", "2g", 0, 0.5, 0.2464], ["Pt", "1c", 0.5, 0.5, 0.5], ["Pt", "1d", 0, 0, 0.5], ["Pt", "2g", 0, 0.5, 0.8643], ["Ge", "1b", 0.5, 0.5, 0], ["Ge", "2g", 0, 0.5, 0.6351]], "relaxed_in": "r²SCAN", "starting_structure": "a calculated one from the Alexandria database"}, "ground_state": {"method": "r²SCAN", "program": "our DFT code", "energy_above_hull_meV_per_atom": 0, "magnetic_order": "none"}, "run_times": {"this_property": ["Our DFT code, r²SCAN single point with Bader charges (10 atoms, 486 k-points): 81 s on 4 vCPUs (Intel Xeon)."]}}